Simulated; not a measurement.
{"pair": "Cu–Sr", "atomic_numbers": [29, 38], "series": ["Short-range repulsion between Cu and another atom", "Short-range repulsion between Sr and another atom"], "about": "The energy of two neutral atoms as they're pushed together, over that of the separate atoms in the same method. It sets how an ion scatters and slows in plasma etching, sputtering and implantation. Each value is that of the lowest electronic state found with the nuclei at rest. A real collision can be too fast to stay in that state, and can eject electrons, and in a solid the neighbours change the last few eV.", "method": "All-electron calculations in PySCF, spin-unrestricted, with scalar relativity (spin-free X2C), Gaussian nuclei, density fitting and no spin–orbit coupling. The basis is Dyall's uncontracted all-electron triple-zeta one, to which we added even-tempered diffuse functions, and d and f functions in its gaps. It has no counterpoise correction. Of the functionals, r²SCAN is the main one, and only ωB97M-V has a term for dispersion.", "search": "At each distance r²SCAN searched the spins and the numbers of filled σ, π, δ and φ orbitals, in the like double-zeta basis, with real orbitals and the symmetry C2v. It moved one electron at a time, tried the neighbouring distances' configurations and orbitals, and tried opposite spins on the two atoms. The other methods ranked up to twelve of its configurations within 2 eV of its lowest, in that basis. Its own lowest few and each of theirs were then run in the triple-zeta basis, where each method gives its lowest. They all start from r²SCAN's orbitals, so they can miss a state that it puts higher or lacks, as where Hartree–Fock would part the two spins further, or slide into another of the same symmetry. No solution's stability was tested, so one may be a saddle point, and too high. For each free atom, up to eight within 2 eV were run in every method. A d-block atom was also run from every high-spin filling of its s and d orbitals, and of their hybrids. Under about 100 eV, Hartree–Fock then made a like search of its own for the pair, and gives the lower of its two results. MP2 and CCSD(T) weren't run on that search's states.", "correlated_methods": "CCSD(T) is unrestricted MP2 in the triple-zeta basis, plus the difference between CCSD(T) and MP2 in the double-zeta one, without its highest empty orbitals. For the pair it's the lowest over the configurations that are lowest in r²SCAN, ωB97M-V or MP2. A run with an amplitude over 0.6 has broken down, and isn't counted, for the pair or for an atom. CCSD(T) also needs the same Hartree–Fock determinant in both bases. So under 100 eV it isn't given where a jump in the difference between their MP2 correlation energies suggests otherwise, as at about 0.2% of points. MP2 and CCSD(T) correlate the outer 27 of the 67 electrons, and are given only at distances where a gap still lies between those and the rest. In MP2 tests of four heavy pairs that freeze shallow shells, that raised the repulsion by up to 4% at 20 to 110 eV, and by up to 16% at a few eV.", "formulas": "ZBL, Kr–C and Molière aren't calculations of this pair. They're the general screened Coulomb formulas that simulators of sputtering and implantation use, with the last two on Firsov's screening length, as in SDTrimSP's manual (Mutzke et al., report IPP 2019-02).", "numerical_checks": "A sample of 89 pairs was searched again, about twice as widely. Atoms with open d shells are the hardest to search, and there is one such atom in 39 of those pairs, and two in 14. Of the sample's 1845 distances, the second search was over 0.05 eV lower at 5 (at worst by 0.08 eV, for Mg–La at 2.2 Å, or 4% of its energy of 2.11 eV), and the first at 4 (at worst by 0.12 eV, for Br–Zr at 2 Å, or 7.1% of its energy of -1.67 eV). At 24 test geometries of 12 pairs, a much finer grid, exact integrals on the same density, and dropping fewer nearly dependent functions each moved r²SCAN's repulsion by at most 0.004 eV, and at most 0.7%.", "lab_check": "This sort of pair hasn't been checked against measurements, which we have only for pairs of noble gases. Pairs of noble gases missed our check against 26 curves of 14 pairs, which were fitted to the scattering of fast beams between 1954 and 1974, and mostly come from one review (Leonas, Sov. Phys. Usp. 15, 266 (1973)). At the middles of those curves, from 0.4 to 78 eV, r²SCAN's closest approach is off by a mean 5.4% (the mark was 5%, the signed mean is +3.7% and the worst 13%), CCSD(T)'s by 5.4% and the ZBL formula's by 9.7%. In its changes between pairs, of a mean 0.61 Å, r²SCAN is off by 21% (the mark was a third), with the right sign in 219 of the 222 over 0.1 Å.", "doubts": ["Some of these results are doubtful; see the notes after them."], "free_atoms_in_r²SCAN": {"Cu": {"spin": 1, "highest_filled_level_eV": -4.91}, "Sr": {"spin": 0, "highest_filled_level_eV": -3.58}}, "energies_eV": [{"distance_Å": 0.25, "r²SCAN": 11159.2, "LDA": 11137.1, "PBE0": 11153.1, "ωB97M-V": 11159.3, "Hartree–Fock": 11162.8, "ZBL": 11306.9, "Kr–C": 11092.7, "Molière": 11129.0}, {"distance_Å": 0.3, "r²SCAN": 7250.6, "LDA": 7233.9, "PBE0": 7246.2, "ωB97M-V": 7251.2, "Hartree–Fock": 7254.4, "ZBL": 7314.1, "Kr–C": 7221.0, "Molière": 7511.2}, {"distance_Å": 0.35, "r²SCAN": 4823.8, "LDA": 4811.3, "PBE0": 4820.9, "ωB97M-V": 4824.8, "Hartree–Fock": 4825.9, "MP2": 4829.5, "CCSD(T)": 4827.8, "ZBL": 4939.7, "Kr–C": 4895.8, "Molière": 5304.6}, {"distance_Å": 0.4, "r²SCAN": 3365.0, "LDA": 3354.7, "PBE0": 3363.7, "ωB97M-V": 3366.7, "Hartree–Fock": 3370.1, "MP2": 3371.3, "CCSD(T)": 3370.2, "ZBL": 3450.4, "Kr–C": 3424.3, "Molière": 3867.5}, {"distance_Å": 0.45, "r²SCAN": 2408.4, "LDA": 2399.0, "PBE0": 2407.4, "ωB97M-V": 2410.2, "Hartree–Fock": 2415.1, "MP2": 2414.5, "CCSD(T)": 2413.7, "ZBL": 2476.3, "Kr–C": 2455.7, "Molière": 2884.9}, {"distance_Å": 0.5, "r²SCAN": 1754.7, "LDA": 1746.7, "PBE0": 1753.4, "ωB97M-V": 1756.0, "Hartree–Fock": 1758.2, "MP2": 1760.3, "CCSD(T)": 1758.7, "ZBL": 1816.9, "Kr–C": 1797.9, "Molière": 2188.7}, {"distance_Å": 0.6, "r²SCAN": 994.0, "LDA": 989.0, "PBE0": 993.8, "ωB97M-V": 995.8, "Hartree–Fock": 996.7, "MP2": 999.7, "CCSD(T)": 998.1, "ZBL": 1030.3, "Kr–C": 1013.3, "Molière": 1305.5}, {"distance_Å": 0.7, "r²SCAN": 550.8, "LDA": 547.2, "PBE0": 550.8, "ωB97M-V": 552.2, "Hartree–Fock": 552.7, "MP2": 553.7, "CCSD(T)": 552.7, "ZBL": 615.6, "Kr–C": 601.6, "Molière": 804.6}, {"distance_Å": 0.8, "r²SCAN": 310.9, "LDA": 308.5, "PBE0": 311.2, "ωB97M-V": 312.3, "Hartree–Fock": 312.5, "MP2": 312.8, "CCSD(T)": 312.2, "ZBL": 382.3, "Kr–C": 371.3, "Molière": 507.0}, {"distance_Å": 0.9, "r²SCAN": 184.2, "LDA": 182.4, "PBE0": 184.6, "ωB97M-V": 185.5, "Hartree–Fock": 186.1, "MP2": 185.6, "CCSD(T)": 185.2, "ZBL": 244.7, "Kr–C": 236.0, "Molière": 324.8}, {"distance_Å": 1.0, "r²SCAN": 113.5, "LDA": 112.0, "PBE0": 114.1, "ωB97M-V": 114.8, "Hartree–Fock": 116.0, "MP2": 114.6, "CCSD(T)": 114.5, "ZBL": 160.6, "Kr–C": 153.4, "Molière": 210.7}, {"distance_Å": 1.1, "r²SCAN": 71.6, "LDA": 70.35, "PBE0": 72.27, "ωB97M-V": 72.9, "Hartree–Fock": 74.6, "MP2": 72.74, "CCSD(T)": 72.69, "ZBL": 107.6, "Kr–C": 101.4, "Molière": 138.1}, {"distance_Å": 1.2, "r²SCAN": 45.58, "LDA": 44.47, "PBE0": 46.32, "ωB97M-V": 46.89, "Hartree–Fock": 48.9, "MP2": 46.57, "CCSD(T)": 46.72, "ZBL": 73.48, "Kr–C": 67.92, "Molière": 91.27}, {"distance_Å": 1.3, "r²SCAN": 29.04, "LDA": 28.06, "PBE0": 29.85, "ωB97M-V": 30.36, "Hartree–Fock": 32.51, "MP2": 29.81, "CCSD(T)": 30.2, "ZBL": 51.03, "Kr–C": 45.97, "Molière": 60.74}, {"distance_Å": 1.4, "r²SCAN": 18.49, "LDA": 17.61, "PBE0": 19.33, "ωB97M-V": 19.8, "Hartree–Fock": 21.98, "MP2": 19.08, "CCSD(T)": 19.64, "ZBL": 35.99, "Kr–C": 31.37, "Molière": 40.66}, {"distance_Å": 1.5, "r²SCAN": 11.76, "LDA": 10.99, "PBE0": 12.62, "ωB97M-V": 13.05, "Hartree–Fock": 15.2, "MP2": 12.23, "CCSD(T)": 12.81, "ZBL": 25.75, "Kr–C": 21.55, "Molière": 27.36}, {"distance_Å": 1.6, "r²SCAN": 7.461, "LDA": 6.686, "PBE0": 8.268, "ωB97M-V": 8.606, "Hartree–Fock": 10.81, "MP2": 7.857, "CCSD(T)": 8.354, "ZBL": 18.66, "Kr–C": 14.88, "Molière": 18.49}, {"distance_Å": 1.8, "r²SCAN": 2.618, "LDA": 1.974, "PBE0": 3.395, "ωB97M-V": 3.689, "Hartree–Fock": 5.861, "MP2": 3.139, "CCSD(T)": 3.456, "ZBL": 10.15, "Kr–C": 7.197, "Molière": 8.544}, {"distance_Å": 2.0, "r²SCAN": 0.323, "LDA": -0.199, "PBE0": 1.053, "ωB97M-V": 1.309, "Hartree–Fock": 3.303, "MP2": 0.903, "CCSD(T)": 1.103, "ZBL": 5.741, "Kr–C": 3.528, "Molière": 3.997}, {"distance_Å": 2.2, "r²SCAN": -0.85, "LDA": -1.265, "PBE0": -0.183, "ωB97M-V": 0.033, "Hartree–Fock": 1.827, "MP2": -0.282, "CCSD(T)": -0.145, "ZBL": 3.351, "Kr–C": 1.748, "Molière": 1.889}, {"distance_Å": 2.4, "r²SCAN": -1.442, "LDA": -1.764, "PBE0": -0.84, "ωB97M-V": -0.663, "Hartree–Fock": 0.923, "MP2": -0.901, "CCSD(T)": -0.811, "ZBL": 2.005, "Kr–C": 0.874, "Molière": 0.9}], "closest_approach": {"about": "The turning point of a head-on collision with that energy in the centre-of-mass frame, by interpolating each method's energies.", "values": [{"energy_eV": 1, "distance_Å": {"r²SCAN": 1.925, "LDA": 1.872, "PBE0": 2.006, "ωB97M-V": 2.038, "Hartree–Fock": 2.378, "MP2": 1.988, "CCSD(T)": 2.013, "ZBL": 2.683, "Kr–C": 2.361, "Molière": 2.371}, "formulas'_errors_in_%_of_r²SCAN's_distance": {"ZBL": 39.4, "Kr–C": 22.6, "Molière": 23.2}, "of_the_methods_but_Hartree–Fock": {"spread_in_%_of_r²SCAN's_distance": 8.6, "against_ZBL": "all stop the atoms closer together"}}, {"energy_eV": 3, "distance_Å": {"r²SCAN": 1.777, "LDA": 1.741, "PBE0": 1.825, "ωB97M-V": 1.845, "Hartree–Fock": 2.033, "MP2": 1.809, "CCSD(T)": 1.829, "ZBL": 2.242, "Kr–C": 2.046, "Molière": 2.076}, "formulas'_errors_in_%_of_r²SCAN's_distance": {"ZBL": 26.2, "Kr–C": 15.1, "Molière": 16.8}, "of_the_methods_but_Hartree–Fock": {"spread_in_%_of_r²SCAN's_distance": 5.9, "against_ZBL": "all stop the atoms closer together"}}, {"energy_eV": 10, "distance_Å": {"r²SCAN": 1.536, "LDA": 1.519, "PBE0": 1.555, "ωB97M-V": 1.564, "Hartree–Fock": 1.624, "MP2": 1.545, "CCSD(T)": 1.558, "ZBL": 1.805, "Kr–C": 1.709, "Molière": 1.759}, "formulas'_errors_in_%_of_r²SCAN's_distance": {"ZBL": 17.5, "Kr–C": 11.3, "Molière": 14.5}, "of_the_methods_but_Hartree–Fock": {"spread_in_%_of_r²SCAN's_distance": 2.9, "against_ZBL": "all stop the atoms closer together"}}, {"energy_eV": 30, "distance_Å": {"r²SCAN": 1.293, "LDA": 1.285, "PBE0": 1.299, "ωB97M-V": 1.303, "Hartree–Fock": 1.32, "MP2": 1.299, "CCSD(T)": 1.302, "ZBL": 1.454, "Kr–C": 1.412, "Molière": 1.477}, "formulas'_errors_in_%_of_r²SCAN's_distance": {"ZBL": 12.5, "Kr–C": 9.2, "Molière": 14.2}, "of_the_methods_but_Hartree–Fock": {"spread_in_%_of_r²SCAN's_distance": 1.3, "against_ZBL": "all stop the atoms closer together"}}, {"energy_eV": 100, "distance_Å": {"r²SCAN": 1.027, "LDA": 1.024, "PBE0": 1.028, "ωB97M-V": 1.03, "Hartree–Fock": 1.033, "MP2": 1.03, "CCSD(T)": 1.029, "ZBL": 1.119, "Kr–C": 1.103, "Molière": 1.178}, "formulas'_errors_in_%_of_r²SCAN's_distance": {"ZBL": 8.9, "Kr–C": 7.4, "Molière": 14.7}, "of_the_methods_but_Hartree–Fock": {"spread_in_%_of_r²SCAN's_distance": 0.6, "against_ZBL": "all stop the atoms closer together"}}, {"energy_eV": 300, "distance_Å": {"r²SCAN": 0.807, "LDA": 0.805, "PBE0": 0.807, "ωB97M-V": 0.807, "Hartree–Fock": 0.808, "MP2": 0.808, "CCSD(T)": 0.807, "ZBL": 0.854, "Kr–C": 0.846, "Molière": 0.918}, "formulas'_errors_in_%_of_r²SCAN's_distance": {"ZBL": 5.8, "Kr–C": 4.9, "Molière": 13.8}, "of_the_methods_but_Hartree–Fock": {"spread_in_%_of_r²SCAN's_distance": 0.3, "against_ZBL": "all stop the atoms closer together"}}, {"energy_eV": 1000, "distance_Å": {"r²SCAN": 0.599, "LDA": 0.598, "PBE0": 0.599, "ωB97M-V": 0.599, "Hartree–Fock": 0.599, "MP2": 0.6, "CCSD(T)": 0.6, "ZBL": 0.606, "Kr–C": 0.602, "Molière": 0.654}, "formulas'_errors_in_%_of_r²SCAN's_distance": {"ZBL": 1.1, "Kr–C": 0.6, "Molière": 9.3}, "of_the_methods_but_Hartree–Fock": {"spread_in_%_of_r²SCAN's_distance": 0.3, "against_ZBL": "all stop the atoms closer together"}}, {"energy_eV": 3000, "distance_Å": {"r²SCAN": 0.4168, "LDA": 0.4163, "PBE0": 0.4167, "ωB97M-V": 0.4169, "Hartree–Fock": 0.4171, "MP2": 0.4171, "CCSD(T)": 0.4171, "ZBL": 0.4206, "Kr–C": 0.4195, "Molière": 0.4431}, "formulas'_errors_in_%_of_r²SCAN's_distance": {"ZBL": 0.9, "Kr–C": 0.6, "Molière": 6.3}, "of_the_methods_but_Hartree–Fock": {"spread_in_%_of_r²SCAN's_distance": 0.2, "against_ZBL": "all stop the atoms closer together"}}]}, "momentum_transfer_cross_section": {"about": "The classical scattering integral of 1 − cos θ over the impact area, at that energy in the centre-of-mass frame, by our own quadrature. A calculated curve counts only where it's positive, so the pair's attraction is left out. The nuclear stopping is the energy that the moving atom loses to one at rest, integrated over the impact area, and so is that area times half its loss in a head-on collision. It's for the elements' mean masses, and leaves out electronic stopping.", "values": [{"energy_eV": 100, "area_Å²": {"r²SCAN": 3.84, "LDA": 3.82, "PBE0": 3.85, "ωB97M-V": 3.86, "MP2": 3.86, "CCSD(T)": 3.86, "ZBL": 4.61, "Kr–C": 4.46, "Molière": 5.01}, "formulas'_errors_in_%_of_r²SCAN's_area": {"ZBL": 20.0, "Kr–C": 16.1, "Molière": 30.4}, "nuclear_stopping": {"Cu on Sr": {"energy_in_the_laboratory_eV": 173, "eV_Å²": {"r²SCAN": 323.0, "ZBL": 388.0}}, "Sr on Cu": {"energy_in_the_laboratory_eV": 238, "eV_Å²": {"r²SCAN": 445.0, "ZBL": 534.0}}}}, {"energy_eV": 300, "area_Å²": {"r²SCAN": 2.41, "LDA": 2.4, "PBE0": 2.41, "ωB97M-V": 2.41, "MP2": 2.41, "CCSD(T)": 2.41, "ZBL": 2.76, "Kr–C": 2.71, "Molière": 3.15}, "formulas'_errors_in_%_of_r²SCAN's_area": {"ZBL": 14.5, "Kr–C": 12.5, "Molière": 30.9}, "nuclear_stopping": {"Cu on Sr": {"energy_in_the_laboratory_eV": 518, "eV_Å²": {"r²SCAN": 607.0, "ZBL": 695.0}}, "Sr on Cu": {"energy_in_the_laboratory_eV": 714, "eV_Å²": {"r²SCAN": 837.0, "ZBL": 959.0}}}}, {"energy_eV": 1000, "area_Å²": {"r²SCAN": 1.37, "LDA": 1.36, "PBE0": 1.37, "ωB97M-V": 1.37, "MP2": 1.37, "CCSD(T)": 1.37, "ZBL": 1.44, "Kr–C": 1.43, "Molière": 1.69}, "formulas'_errors_in_%_of_r²SCAN's_area": {"ZBL": 5.6, "Kr–C": 4.3, "Molière": 23.8}, "nuclear_stopping": {"Cu on Sr": {"energy_in_the_laboratory_eV": 1725, "eV_Å²": {"r²SCAN": 1150.0, "ZBL": 1210.0}}, "Sr on Cu": {"energy_in_the_laboratory_eV": 2379, "eV_Å²": {"r²SCAN": 1590.0, "ZBL": 1670.0}}}}, {"energy_eV": 3000, "area_Å²": {"r²SCAN": 0.716, "LDA": 0.715, "PBE0": 0.716, "ωB97M-V": 0.717, "MP2": 0.718, "CCSD(T)": 0.717, "ZBL": 0.729, "Kr–C": 0.724, "Molière": 0.836}, "formulas'_errors_in_%_of_r²SCAN's_area": {"ZBL": 1.8, "Kr–C": 1.1, "Molière": 16.7}, "nuclear_stopping": {"Cu on Sr": {"energy_in_the_laboratory_eV": 5176, "eV_Å²": {"r²SCAN": 1810.0, "ZBL": 1840.0}}, "Sr on Cu": {"energy_in_the_laboratory_eV": 7137, "eV_Å²": {"r²SCAN": 2490.0, "ZBL": 2540.0}}}}]}, "electronic_states": {"about": "In r²SCAN. The screening is the energy as a share of the bare nuclei's repulsion. The spin is the excess of electrons with one spin over those with the other, or 2S. Where S² is well over S(S + 1), the determinant mixes several spin states, and its spin needn't be the true ground state's. Other methods' spins are given where their lowest configuration's differs. A dipole is positive if the second atom's end is. The next configuration's energy is over the lowest's, and is given only where one that was run lies within 1 eV. It has to differ in its numbers of σ, π, δ or φ electrons, or of doubly filled orbitals.", "values": [{"distance_Å": 0.25, "screening": 0.176, "electrons": "27 σ, 28 π, 12 δ", "spin": 1, "S²": 0.75, "highest_filled_level_eV": -4.02, "dipole_D": 1.59, "starts_tried": 6}, {"distance_Å": 0.3, "screening": 0.137, "electrons": "28 σ, 27 π, 12 δ", "spin": 1, "S²": 0.76, "highest_filled_level_eV": -3.29, "dipole_D": 6.18, "starts_tried": 12}, {"distance_Å": 0.35, "screening": 0.106, "electrons": "28 σ, 27 π, 12 δ", "spin": 1, "S²": 0.76, "highest_filled_level_eV": -4.02, "dipole_D": 5.81, "starts_tried": 13}, {"distance_Å": 0.4, "screening": 0.0848, "electrons": "28 σ, 27 π, 12 δ", "spin": 1, "S²": 0.76, "highest_filled_level_eV": -5.94, "dipole_D": 4.27, "next_configuration_eV": 0.15, "starts_tried": 9}, {"distance_Å": 0.45, "screening": 0.0683, "electrons": "28 σ, 28 π, 11 δ", "spin": 1, "S²": 0.75, "highest_filled_level_eV": -4.66, "dipole_D": 2.55, "next_configuration_eV": 0.8, "starts_tried": 18}, {"distance_Å": 0.5, "screening": 0.0553, "electrons": "28 σ, 28 π, 11 δ", "spin": 1, "S²": 0.75, "highest_filled_level_eV": -3.14, "dipole_D": 1.9, "next_configuration_eV": 0.96, "starts_tried": 21}, {"distance_Å": 0.6, "screening": 0.0376, "electrons": "28 σ, 30 π, 9 δ", "spin": 3, "S²": 3.76, "highest_filled_level_eV": -3.44, "dipole_D": 2.82, "next_configuration_eV": 0.1, "starts_tried": 31}, {"distance_Å": 0.7, "screening": 0.0243, "electrons": "30 σ, 29 π, 8 δ", "spin": 1, "S²": 0.79, "highest_filled_level_eV": -2.73, "dipole_D": 3.4, "next_configuration_eV": 0.44, "starts_tried": 17}, {"distance_Å": 0.8, "screening": 0.0157, "electrons": "30 σ, 29 π, 8 δ", "spin": 1, "S²": 0.78, "highest_filled_level_eV": -2.59, "dipole_D": 4.23, "next_configuration_eV": 0.51, "starts_tried": 16}, {"distance_Å": 0.9, "screening": 0.0104, "electrons": "30 σ, 29 π, 8 δ", "spin": 1, "S²": 0.77, "highest_filled_level_eV": -2.59, "dipole_D": 5.0, "next_configuration_eV": 0.56, "starts_tried": 14}, {"distance_Å": 1.0, "screening": 0.00715, "electrons": "30 σ, 29 π, 8 δ", "spin": 1, "S²": 0.77, "highest_filled_level_eV": -2.63, "dipole_D": 5.53, "next_configuration_eV": 0.57, "starts_tried": 14}, {"distance_Å": 1.1, "screening": 0.00496, "electrons": "30 σ, 29 π, 8 δ", "spin": 1, "S²": 0.77, "highest_filled_level_eV": -2.66, "dipole_D": 5.88, "next_configuration_eV": 0.55, "starts_tried": 14}, {"distance_Å": 1.2, "screening": 0.00345, "electrons": "30 σ, 29 π, 8 δ", "spin": 1, "S²": 0.77, "highest_filled_level_eV": -2.67, "dipole_D": 6.09, "next_configuration_eV": 0.48, "starts_tried": 14}, {"distance_Å": 1.3, "screening": 0.00238, "electrons": "30 σ, 29 π, 8 δ", "spin": 1, "S²": 0.78, "highest_filled_level_eV": -2.65, "dipole_D": 6.18, "next_configuration_eV": 0.39, "starts_tried": 18}, {"distance_Å": 1.4, "screening": 0.00163, "electrons": "30 σ, 29 π, 8 δ", "spin": 1, "S²": 0.78, "highest_filled_level_eV": -2.6, "dipole_D": 6.22, "next_configuration_eV": 0.28, "starts_tried": 16}, {"distance_Å": 1.5, "screening": 0.00111, "electrons": "30 σ, 29 π, 8 δ", "spin": 1, "S²": 0.78, "highest_filled_level_eV": -2.53, "dipole_D": 6.27, "next_configuration_eV": 0.15, "starts_tried": 16}, {"distance_Å": 1.6, "screening": 0.000752, "electrons": "30 σ, 29 π, 8 δ", "spin": 1, "S²": 0.78, "highest_filled_level_eV": -2.43, "dipole_D": 6.35, "next_configuration_eV": 0.02, "starts_tried": 16}, {"distance_Å": 1.8, "screening": 0.000297, "electrons": "31 σ, 28 π, 8 δ", "spin": 1, "S²": 0.76, "highest_filled_level_eV": -2.99, "dipole_D": 1.37, "next_configuration_eV": 0.28, "starts_tried": 14}, {"distance_Å": 2.0, "screening": 4.07e-05, "electrons": "31 σ, 28 π, 8 δ", "spin": 1, "S²": 0.76, "highest_filled_level_eV": -3.03, "dipole_D": 1.39, "next_configuration_eV": 0.58, "starts_tried": 10}, {"distance_Å": 2.2, "screening": -0.000118, "electrons": "31 σ, 28 π, 8 δ", "spin": 1, "S²": 0.76, "highest_filled_level_eV": -3.09, "dipole_D": 1.57, "next_configuration_eV": 0.87, "starts_tried": 10}, {"distance_Å": 2.4, "screening": -0.000218, "electrons": "31 σ, 28 π, 8 δ", "spin": 1, "S²": 0.76, "highest_filled_level_eV": -3.17, "dipole_D": 1.94, "starts_tried": 14}]}, "convergence_with_the_basis": [{"distance_Å": 0.4, "r²SCAN_eV": {"double_zeta": 3409.2, "triple_zeta": 3365.0, "quadruple_zeta": 3362.6}, "triple_over_quadruple_in_%": 0.1}, {"distance_Å": 0.8, "r²SCAN_eV": {"double_zeta": 313.3, "triple_zeta": 310.9, "quadruple_zeta": 310.4}, "triple_over_quadruple_in_%": 0.1}, {"distance_Å": 1.3, "r²SCAN_eV": {"double_zeta": 29.48, "triple_zeta": 29.04, "quadruple_zeta": 28.91}, "triple_over_quadruple_in_%": 0.5}, {"distance_Å": 1.8, "r²SCAN_eV": {"double_zeta": 2.698, "triple_zeta": 2.618, "quadruple_zeta": 2.579}, "triple_over_quadruple_in_%": 1.5}], "against_VASP": {"about": "How close VASP's PAW files can come. These are other runs than those above: r²SCAN without spin and with Fermi smearing of 0.3 eV, for the pair and its atoms, so that both codes treat spin and occupations alike. The values are free energies. VASP had its PBE-made files, a cubic box of 11 Å and the stated cutoff. Its error is against PySCF with all electrons, and includes those of its frozen cores, its overlapping spheres, its cutoff and its box, and that of PySCF's basis. The box's reached 3.5% in tests with Cs, at 3 eV. VASP's error is given as a percentage only where the all-electron repulsion is over 3 eV. A null is a run that didn't converge or finish, as VASP's may not where its spheres overlap far.", "values": [{"distance_Å": 0.9, "all_electrons_eV": 184.0, "VASP_eV": {"Cu and Sr_sv at 400 eV": 203.8, "Cu_pv and Sr_sv at 400 eV": 267.5, "Cu_sv_GW and Sr_sv_GW at 900 eV": 278.8}, "error_in_%": {"Cu and Sr_sv at 400 eV": 10.8, "Cu_pv and Sr_sv at 400 eV": 45.4, "Cu_sv_GW and Sr_sv_GW at 900 eV": 51.5}}, {"distance_Å": 1.0, "all_electrons_eV": 113.3, "VASP_eV": {"Cu and Sr_sv at 400 eV": 129.3, "Cu_pv and Sr_sv at 400 eV": 176.2, "Cu_sv_GW and Sr_sv_GW at 900 eV": 169.8}, "error_in_%": {"Cu and Sr_sv at 400 eV": 14.1, "Cu_pv and Sr_sv at 400 eV": 55.6, "Cu_sv_GW and Sr_sv_GW at 900 eV": 49.9}}, {"distance_Å": 1.1, "all_electrons_eV": 71.39, "VASP_eV": {"Cu and Sr_sv at 400 eV": 83.81, "Cu_pv and Sr_sv at 400 eV": 115.0, "Cu_sv_GW and Sr_sv_GW at 900 eV": 100.3}, "error_in_%": {"Cu and Sr_sv at 400 eV": 17.4, "Cu_pv and Sr_sv at 400 eV": 61.1, "Cu_sv_GW and Sr_sv_GW at 900 eV": 40.5}}, {"distance_Å": 1.2, "all_electrons_eV": 45.36, "VASP_eV": {"Cu and Sr_sv at 400 eV": 54.58, "Cu_pv and Sr_sv at 400 eV": 71.06, "Cu_sv_GW and Sr_sv_GW at 900 eV": 57.88}, "error_in_%": {"Cu and Sr_sv at 400 eV": 20.3, "Cu_pv and Sr_sv at 400 eV": 56.7, "Cu_sv_GW and Sr_sv_GW at 900 eV": 27.6}}, {"distance_Å": 1.3, "all_electrons_eV": 28.8, "VASP_eV": {"Cu and Sr_sv at 400 eV": 35.01, "Cu_pv and Sr_sv at 400 eV": 42.3, "Cu_sv_GW and Sr_sv_GW at 900 eV": 33.15}, "error_in_%": {"Cu and Sr_sv at 400 eV": 21.6, "Cu_pv and Sr_sv at 400 eV": 46.9, "Cu_sv_GW and Sr_sv_GW at 900 eV": 15.1}}, {"distance_Å": 1.4, "all_electrons_eV": 18.21, "VASP_eV": {"Cu and Sr_sv at 400 eV": 22.05, "Cu_pv and Sr_sv at 400 eV": 24.79, "Cu_sv_GW and Sr_sv_GW at 900 eV": 19.3}, "error_in_%": {"Cu and Sr_sv at 400 eV": 21.1, "Cu_pv and Sr_sv at 400 eV": 36.1, "Cu_sv_GW and Sr_sv_GW at 900 eV": 6.0}}, {"distance_Å": 1.5, "all_electrons_eV": 11.44, "VASP_eV": {"Cu and Sr_sv at 400 eV": 13.7, "Cu_pv and Sr_sv at 400 eV": 14.57, "Cu_sv_GW and Sr_sv_GW at 900 eV": 11.56}, "error_in_%": {"Cu and Sr_sv at 400 eV": 19.8, "Cu_pv and Sr_sv at 400 eV": 27.4, "Cu_sv_GW and Sr_sv_GW at 900 eV": 1.0}}, {"distance_Å": 1.6, "all_electrons_eV": 7.093, "VASP_eV": {"Cu and Sr_sv at 400 eV": 8.409, "Cu_pv and Sr_sv at 400 eV": 8.636, "Cu_sv_GW and Sr_sv_GW at 900 eV": 7.046}, "error_in_%": {"Cu and Sr_sv at 400 eV": 18.5, "Cu_pv and Sr_sv at 400 eV": 21.8, "Cu_sv_GW and Sr_sv_GW at 900 eV": -0.7}}, {"distance_Å": 1.8, "all_electrons_eV": 2.396, "VASP_eV": {"Cu and Sr_sv at 400 eV": 2.904, "Cu_pv and Sr_sv at 400 eV": 2.878, "Cu_sv_GW and Sr_sv_GW at 900 eV": 2.393}}, {"distance_Å": 2.0, "all_electrons_eV": 0.219, "VASP_eV": {"Cu and Sr_sv at 400 eV": 0.445, "Cu_pv and Sr_sv at 400 eV": 0.407, "Cu_sv_GW and Sr_sv_GW at 900 eV": 0.235}}, {"distance_Å": 2.2, "all_electrons_eV": -0.886, "VASP_eV": {"Cu and Sr_sv at 400 eV": -0.781, "Cu_pv and Sr_sv at 400 eV": -0.807, "Cu_sv_GW and Sr_sv_GW at 900 eV": -0.87}}]}, "notes_on_the_results": {"doubts": ["At 1.1, 1.2, 1.3, 1.4 Å a coupled-cluster amplitude is over 0.25, so one determinant describes the pair poorly, and MP2 and CCSD(T) are less sure there."]}, "run_times": ["a free atom's levels in PySCF, in r²SCAN and then Hartree–Fock, to choose its frozen core, 2 runs (1 atoms): 3 s each on 16 vCPUs (AMD EPYC).", "all-electron runs of a free atom in PySCF: a search of its configurations in r²SCAN, and then LDA, PBE0, ωB97M-V, Hartree–Fock, MP2 and CCSD(T), 2 runs (1 atoms): 24 to 34 s each on 16 vCPUs (AMD EPYC).", "all-electron runs of the pair at each distance in PySCF: a search of its configurations in r²SCAN, and then LDA, PBE0, ωB97M-V, Hartree–Fock, MP2 and CCSD(T) (2 atoms): 3,520 s on 32 vCPUs (AMD EPYC).", "a search of the pair's configurations, in all-electron Hartree–Fock in PySCF (2 atoms): 1,858 s on 16 vCPUs (Intel Xeon).", "all-electron runs of a free atom in PySCF, from each high-spin filling of its s and d orbitals: r²SCAN, LDA, PBE0, ωB97M-V, Hartree–Fock, MP2 and CCSD(T) (1 atoms): 30 s on 16 vCPUs (AMD EPYC).", "all-electron r²SCAN single points without spin in PySCF, of the pair and its atoms (2 atoms): 124 s on 16 vCPUs (AMD EPYC)."]}